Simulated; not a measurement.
{"formula": "NiB4O7", "space_group": "Cmcm", "property": "relaxed structure and formation energy", "method": {"name": "r²SCAN+U (U = 2.4 eV on Ni)", "program": "dft", "known_error": "On oxides and halides with a U in our tests, it missed measured formation enthalpies by 0.03 eV per atom and volumes by 1% on average. Its competing phases and elements may have used any of our builds. Put on one zero, their energies agreed within 0.13 meV per atom in nine of ten, but about one magnetic run in fifty ended in another state."}, "notes": ["A learned potential took the relaxation's first steps, and DFT finished it. No distortion of lower symmetry was looked for, except any that an order of spins or orbitals brings, so the crystal may be unstable against one.", "The hull is built from a list of measured and predicted phases of these elements, in the same method. Most of those were relaxed by a learned potential and then loosely by DFT, which in a few left the potential's cell as it was.", "The energies of the metals with a U, and of O₂, F₂ and Cl₂, each have a shift that is fitted to measured formation enthalpies.", "A label such as B1 counts that element's sites, in the structure's order.", "The formation energy is relative to Ni's fitted energy, α-rhombohedral B and O₂'s fitted energy.", "Its gap is called direct or indirect in the zone of the magnetic cell, which is twice as large as the crystal's primitive cell and folds its bands.", "In our tests on oxides of divalent Mn or Ni, the gap in r²SCAN with a U was mostly too narrow, by up to 1.8 eV.", "r²SCAN+U can choose the wrong magnetic order, or give one to a crystal that really has none."], "structure": {"cell": {"a": 10.855, "b": 6.361, "c": 5.181}, "sites": [["Ni", "4c", 0, 0.2431, 0.25], ["B", "8e", 0.2017, 0, 0], ["B", "8g", 0.1159, 0.6847, 0.25], ["O", "4c", 0, 0.5675, 0.25], ["O", "8g", 0.2221, 0.5227, 0.25], ["O", "16h", 0.1266, 0.1859, 0.5229]], "relaxed_in": "r²SCAN+U (U = 2.4 eV on Ni)", "before_relaxation": {"source": "a calculated one from the Materials Project", "space_group": "Cmcm", "cell": {"a": 10.926, "b": 6.439, "c": 5.218}, "sites": [["Ni", "4c", 0, 0.2462, 0.25], ["B", "8e", 0.2018, 0, 0], ["B", "8g", 0.1161, 0.6867, 0.25], ["O", "4c", 0, 0.5702, 0.25], ["O", "8g", 0.2218, 0.5235, 0.25], ["O", "16h", 0.1268, 0.1849, 0.5231]]}}, "values": {"formation_energy_eV_per_atom": -2.413, "energy_above_hull_meV_per_atom": 5, "band_gap_eV": 3.62, "gap_is_direct": false, "least_direct_gap_eV": 3.64, "density_g_per_cm3": 3.97, "volume_Å3_per_atom": 7.45, "magnetic_order": "antiferromagnetic", "kind_of_order_is_decided_in_this_method": true, "net_moment_μB_per_formula_unit": 0.0, "dimensions_of_bonding": 3, "is_polar": false, "nearest_neighbours_Å": {"B–O": 1.44, "Ni–O": 2.01}, "neighbours": {"Ni": "5 O (4 at 2.01 and 1 at 2.06 Å) [NiO₅ square pyramid]", "B1": "4 O (2 at 1.44 and 2 at 1.54 Å)", "B2": "4 O (2 at 1.44, 1 at 1.46 and 1 at 1.55 Å)", "O1": "2 B at 1.46 Å (119° apart) and 1 Ni at 2.06 Å", "O2": "3 B (2 at 1.54 and 1 at 1.55 Å)", "O3": "2 B at 1.44 Å (126° apart) and 1 Ni at 2.01 Å"}, "lowest_mixture_of_other_formulas": [{"formula": "NiB2O4", "space_group": "C2/c", "share_of_atoms": 0.583, "formation_energy_eV_per_atom": -2.258, "structure_is_from": "the Materials Project"}, {"formula": "B2O3", "space_group": "P3_121", "share_of_atoms": 0.417, "formation_energy_eV_per_atom": -2.632, "structure_is_from": "the Materials Project"}], "energy_above_that_mixture_meV_per_atom": 1}, "notes_on_the_results": {"notes": ["Through its 5 O, Ni shares corners with 10 B. Through its 4 O, B1 shares corners with 2 Ni and 6 B (B–O–B 114 to 126°). Through its 4 O, B2 shares corners with 3 Ni and 5 B (B–O–B 118 to 126°).", "The crystal lies 5 meV per atom above another structure of this formula, one from OQMD in space group P6_522. That structure has a formation energy of −2.418 eV per atom and 7.6 Å³ per atom, and is listed with 72 atoms in its primitive cell. On its own mesh of k-points, that structure's gap is 3.8 eV in r²SCAN+U (a full calculation may find another magnetic order, and a gap that differs by about 1 eV).", "The relaxed crystal is itself among the listed phases, one from the Materials Project, and the Materials Project or the COD lists a sample in its space group.", "Occupations of the d shells' natural orbitals, out of 1 for each spin, with U = 2.4 eV on Ni: Ni, majority 1.00 × 4, 0.99 and minority 1.00 × 3, 0.15, 0.08."]}, "run_times": {"relaxation_and_ground_state": ["r²SCAN+U single point, 9 runs (24 atoms): from 5 s (75 k-points, light settings) to 47 s (252 k-points, spin-polarised) on 4 vCPUs, summing to 2.1 min.", "r²SCAN+U single point, 8 runs (48 atoms, spin-polarised): from 6 s (36 k-points, light settings) to 56 s (126 k-points) on 16 vCPUs, summing to 1.8 min.", "r²SCAN+U relaxation, 2 runs (24 atoms, 75 k-points): 14 s (8 steps) and 32 s (spin-polarised, 7 steps) on 4 vCPUs (Intel Xeon 6975P-C).", "r²SCAN+U single point with band energies, 2 runs (48 atoms, 126 k-points, spin-polarised): 37 s (bands at 45 k-points) and 81 s (bands at 146 k-points) on 16 vCPUs (AMD EPYC).", "r²SCAN+U single point with band energies (48 atoms, 126 k-points, bands at 30 k-points, spin-polarised): 4 s on one H100 GPU.", "Together these used 72 vCPU-minutes and 4 s of an H100."]}}